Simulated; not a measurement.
{"formula": "KBaSbS4", "space_group": "P2_1/m", "property": "effective masses", "method": {"name": "r²SCAN+rVV10 without spin–orbit coupling or phonons, as the bare bands' conductivity masses, averaged over each edge's carriers at 300 K", "program": "The DFT code and BoltzTraP2 26.3.1", "known_error": "In our tests against HSE06 with spin–orbit coupling, r²SCAN's mean masses were 8% off for the electrons of 12 semiconductors and 13% off for the holes of nine, which were mostly too light."}, "notes": ["A carrier's mass is the harmonic mean over directions.", "The distance to the next band is the least at one k-point, among the states within 0.1 eV of the edge.", "Values are capped at 50 mₑ. A heavier mass is only rough, and the interpolation's noise can make it far too light.", "Coordinates of k are in the reciprocal axes of the conventional cell.", "The remaining notes are on the crystal's structure and ground state.", "The gap in r²SCAN+rVV10 is typically 20 to 30% too narrow, by our tests."], "values": {"electron_mass_mₑ": 0.62, "electron_masses_by_direction_mₑ": {"along b": 0.44, "at 8° from c": 0.58, "at 8° from the normal to the bc plane": 1.1}, "electron_density_of_states_mass_mₑ": 0.61, "effective_density_of_conduction_states_at_300_K_per_cm3": 1.2e+19, "conduction_bottom_at": "Γ", "distance_to_the_next_conduction_band_eV": 0.23, "hole_mass_mₑ": 0.84, "hole_masses_by_direction_mₑ": {"along b": 0.28, "along a": 40, "normal to the ab plane": "over 50"}, "hole_density_of_states_mass_mₑ": 4.5, "effective_density_of_valence_states_at_300_K_per_cm3": 2.4e+20, "valence_top_at": "zone-boundary point k = (0, 0, 0.5)", "distance_to_the_next_valence_band_eV": 0.14}, "structure": {"cell": {"a": 7.203, "b": 6.957, "c": 8.762, "beta": 107.33}, "sites": [["K", "2e", 0.2245, 0.25, 0.4327], ["Ba", "2e", 0.2685, 0.25, 0.9442], ["Sb", "2e", 0.7105, 0.25, 0.7922], ["S", "2e", 0.8856, 0.25, 0.0661], ["S", "2e", 0.9117, 0.25, 0.6291], ["S", "4f", 0.5008, 0.012, 0.2555]], "relaxed_in": "r²SCAN+rVV10", "starting_structure": "a calculated one from the Alexandria database"}, "ground_state": {"method": "r²SCAN+rVV10", "program": "dft", "energy_above_hull_meV_per_atom": 19, "magnetic_order": "none"}, "notes_on_the_results": {"notes": ["The valence band comes within 0.02 eV of its top at Γ too.", "Holes, whose edge lies at the zone-boundary point k = (0, 0, 0.5): 0.28 mₑ along b, 39.5 along a and 630 normal to the ab plane, with a harmonic mean of 0.84. Their band comes within 0.02 eV of that edge at Γ, where the gap counts as direct. Their density-of-states mass, with all bands and valleys, is 4.48 mₑ. At the edge's own wavevector, the next band lies 0.21 eV lower. Among the states within 0.1 eV of the edge, that vertical distance falls to about 0.14 eV."]}, "run_times": {"this_property": ["r²SCAN+rVV10 single point with band energies, 6 runs (14 atoms, 24 k-points): from 7 s (bands at 42 k-points) to 41 s (bands at 320 k-points) on 16 vCPUs, summing to 2.3 min.", "r²SCAN+rVV10 single point with band energies (14 atoms, 24 k-points, bands at 1 k-point): 14 s on 4 vCPUs (Intel Xeon).", "BoltzTraP2, band interpolation and Boltzmann transport (14 atoms, 7 bands, 668 irreducible k-points): 17 s on 4 vCPUs (Intel Xeon).", "Together these used 39 vCPU-minutes."]}}